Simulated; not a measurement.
{"material": "amorphous SiO₂/largely crystalline HfO₂ with an oxide layer of 75% Ti and 25% Ga", "family": "dipole layers between amorphous silica and largely crystalline hafnia", "design": {"dopant": "Ga", "codopant": "Ti", "share": 75}, "added_cations_1e14_per_cm2": {"Ga": 1.81, "Ti": 5.44}, "method": "Learned potentials made this structure. NEP89 quenched the two films, and PET-MAD relaxed them, and then, with every mass set to 25 u, melted the middle of the stack at 5000 K, held it at 3200 K for 4.5 ps, cooled it to 1400 K in 9 ps and then to 100 K, and relaxed it. r²SCAN at 500 eV (PAW, Γ point, dipole correction) then relaxed it for up to 12 steps, towards 0.12 eV/Å. Atoms tagged 0 stayed where the potentials put them, and those tagged 2 moved as one body. The undoped stacks' and crystalline oxides' values were calculated beforehand in the DFT code, with the same PAW files. A threshold shift is the vacuum step of a blank, which is the same stack with a layer of HfO₂, less this stack's.", "check_against_measurements": "This method missed its check: for six elements, differences between mean shifts were 0.32 V off, where 0.25 was allowed and predicting no change gives 0.44. That supports a large change's direction, and not its size. The other quantities are unchecked. No measured shift was compared for Ga. Measured with Ti alone, in other stacks: about +0.25 V for 1 nm of its oxide (Maeng et al., Applied Physics Letters 96, 082905, 2010).", "limits": "There is no silicon channel, gate metal or fixed charge, and the layer was put at the interface by hand. The potentials have no explicit long-range electrostatics. PET-MAD's energies favour large dipoles more than r²SCAN's do, so it probably exaggerates differences between layers. The slab's free faces can set its gap. The melt's height is fixed by an assumed volume for each oxide, which the added thickness mostly repeats.", "note": "This is one small glass. Its step scatters from glass to glass by 0.6 to 1.2 V, depending on the layer, so only the mean of many is a prediction. A state's shares are as the DFT code divides it among the atoms, and another division would give other shares.", "zero_of_the_shifts": "The blank only adds HfO₂ to HfO₂, which should shift nothing, yet its vacuum step lies 0.26 ± 0.05 V from that of the stack with no layer, for an unknown cause. So the zero of these shifts is unsure by about that much, and those from the blank were mostly more negative than the measured ones.", "threshold_shift_of_all_cells_V": {"mean": 0.003, "standard_error": 0.065, "cells": 126, "mean_from_the_stack_with_no_layer": 0.259}, "r2SCAN": {"vacuum_step_hafnia_less_silica_eV": -2.241, "slab_gap_eV": 2.76, "highest_filled_state_shares": {"O": 0.95, "Si": 0.03, "Hf": 0.01, "Ti": 0.01, "Ga": 0.0}, "lowest_empty_state_shares": {"O": 0.22, "Si": 0.0, "Hf": 0.06, "Ti": 0.72, "Ga": 0.0}, "threshold_shift_V": 0.615, "largest_force_left_eV_per_angstrom": 0.116, "dopants": {"Ga": {"effective_coordination_number": 3.87, "oxygen_bond_angstrom": 1.848, "share_of_its_oxygens_on_Si": 0.38, "share_of_its_oxygens_on_Hf": 0.5}, "Ti": {"effective_coordination_number": 4.27, "oxygen_bond_angstrom": 1.874, "share_of_its_oxygens_on_Si": 0.21, "share_of_its_oxygens_on_Hf": 0.75}}, "Si_O_Si_bridges": 43, "oxygens_on_one_Si": 10, "O_O_bonds": 0}, "structure_from_the_learned_potentials": {"cell_angstrom": [10.5, 10.5, 29.0], "elements": "O Si O O O O O O O O O O O Si Si Si O O Si Si O O O O Si Si O Si Si O Si O Si O O O O Si O Si Si O O O Si O O O O O Si O O O O O O O Si O Si O Si O O Si Si Si Si O O O O Hf O O O Hf O O O Hf O O Hf O O Hf Hf O O Hf O O O O Hf O O O O Hf Hf O Hf O Hf Hf O Hf O O O Hf O O Hf O O Hf O O O Hf Hf O Hf O O O O Hf Hf O O Hf O O O O O Hf O O Ti O O Ga O O O Ti Ga O O Ti O Ti O O O Ti Ti O O O O", "tags": "10011000111011110011001000001110011011000111110101101001111000011100110012112122211122112221111112212122222121121222112122112111221221122111222111111111111111111111111", "positions_angstrom": [[7.302, 1.554, 12.391], [8.002, 7.991, 6.131], [7.133, 3.147, 7.502], [7.918, 6.547, 9.559], [0.628, 4.401, 9.587], [8.863, 3.274, 5.594], [6.727, 7.056, 5.744], [1.797, 2.548, 8.581], [9.824, 8.137, 12.641], [4.366, 5.069, 12.709], [1.707, 6.189, 10.941], [3.029, 1.208, 6.667], [10.412, 0.045, 11.987], [6.332, 0.67, 13.332], [8.396, 4.408, 13.078], [2.327, 7.595, 11.416], [7.755, 9.486, 5.469], [6.931, 1.698, 5.245], [4.655, 4.55, 11.196], [3.718, 0.26, 11.99], [6.109, 5.636, 7.877], [7.339, 0.576, 7.605], [8.101, 3.908, 11.553], [2.779, 5.827, 8.482], [5.842, 5.8, 6.29], [6.678, 1.872, 8.372], [9.803, 2.257, 8.05], [6.895, 0.259, 6.046], [4.51, 8.969, 9.642], [2.529, 7.483, 13.008], [9.792, 7.066, 13.834], [10.271, 7.116, 8.262], [10.006, 3.238, 6.731], [2.473, 1.055, 11.294], [5.537, 3.202, 11.271], [5.298, 10.439, 6.049], [5.562, 5.655, 10.435], [7.062, 2.686, 11.262], [10.113, 4.796, 7.177], [2.876, 5.554, 6.883], [8.895, 7.682, 8.92], [7.288, 1.994, 9.834], [6.963, 4.75, 13.752], [4.651, 10.135, 10.785], [10.266, 9.053, 11.372], [8.957, 3.103, 13.86], [8.03, 8.326, 7.715], [3.277, 4.21, 10.43], [1.516, 6.285, 6.298], [4.822, 1.051, 12.907], [0.936, 1.317, 11.818], [4.183, 9.732, 8.214], [6.548, 1.232, 14.906], [0.881, 2.665, 6.082], [4.234, 6.1, 6.159], [9.288, 8.756, 10.102], [1.988, 3.16, 16.094], [3.551, 7.905, 10.396], [2.078, 5.13, 9.807], [3.01, 3.944, 6.689], [10.464, 6.344, 6.838], [6.355, 4.455, 5.474], [4.367, 0.51, 7.252], [9.455, 5.614, 13.206], [0.129, 2.088, 10.635], [6.31, 6.472, 9.274], [2.219, 2.569, 7.001], [7.271, 3.165, 5.889], [0.365, 2.819, 9.25], [5.78, 8.016, 9.274], [9.401, 7.14, 5.832], [5.075, 1.674, 8.155], [4.534, 4.258, 15.609], [9.151, 10.016, 23.327], [6.392, 1.479, 17.881], [1.361, 0.041, 15.205], [5.651, 8.552, 21.934], [9.151, 6.034, 19.643], [2.151, 0.775, 21.747], [2.152, 3.301, 21.936], [7.402, 0.809, 23.703], [7.434, 8.691, 18.3], [5.898, 7.118, 17.819], [10.191, 2.09, 15.975], [7.4, 7.434, 22.224], [3.9, 6.06, 23.695], [10.296, 4.994, 16.699], [5.423, 0.344, 16.459], [2.152, 10.018, 23.328], [3.902, 8.868, 23.755], [9.149, 0.77, 21.744], [5.781, 0.657, 19.656], [5.452, 9.709, 18.277], [6.779, 9.127, 16.307], [1.0, 1.123, 17.835], [7.365, 7.299, 20.011], [7.235, 3.238, 18.232], [3.902, 0.81, 23.699], [2.152, 8.55, 21.936], [7.571, 4.841, 19.426], [5.652, 6.026, 21.742], [1.973, 5.559, 19.593], [3.901, 2.185, 22.228], [9.151, 3.296, 21.939], [5.652, 4.769, 23.324], [7.398, 3.62, 23.754], [3.9, 7.436, 22.225], [0.466, 3.245, 17.7], [7.4, 8.868, 23.75], [1.164, 8.582, 18.793], [3.94, 1.632, 20.038], [0.403, 3.617, 23.754], [9.155, 2.508, 18.364], [5.652, 10.019, 23.327], [9.153, 8.547, 21.936], [0.399, 6.058, 23.704], [9.222, 0.819, 19.576], [5.288, 4.215, 18.326], [9.155, 6.019, 21.743], [2.076, 0.864, 19.621], [2.146, 6.024, 21.745], [3.902, 3.619, 23.753], [0.095, 4.664, 19.356], [2.439, 8.727, 14.608], [0.401, 7.43, 22.229], [0.452, 2.034, 20.166], [5.695, 5.918, 19.4], [9.143, 7.26, 17.991], [0.402, 8.867, 23.755], [7.401, 6.061, 23.695], [2.774, 9.578, 19.076], [2.151, 4.768, 23.327], [7.4, 2.182, 22.229], [0.496, 7.141, 20.158], [7.322, 2.048, 20.113], [0.402, 2.182, 22.228], [5.651, 3.302, 21.933], [7.509, 9.996, 19.846], [7.69, 3.316, 16.294], [0.284, 9.981, 19.871], [5.654, 0.776, 21.746], [9.152, 4.767, 23.327], [0.399, 0.807, 23.699], [3.246, 7.397, 16.028], [0.054, 6.724, 16.646], [4.254, 9.536, 15.504], [8.998, 0.1, 15.201], [1.322, 1.905, 14.891], [0.624, 7.133, 14.819], [8.987, 10.154, 17.833], [6.813, 9.637, 13.383], [8.431, 2.114, 15.218], [7.86, 9.151, 14.789], [8.684, 7.526, 14.937], [1.264, 8.713, 10.934], [3.688, 3.44, 16.988], [3.804, 6.477, 19.876], [10.397, 0.065, 16.519], [1.483, 6.638, 17.929], [2.409, 3.898, 18.479], [5.577, 6.906, 14.849], [4.936, 7.829, 16.24], [5.304, 5.217, 14.25], [4.016, 1.71, 16.917], [0.575, 8.828, 16.895], [2.997, 9.876, 13.104], [1.068, 2.191, 13.16]]}, "structure_after_r2SCAN": {"cell_angstrom": [10.5, 10.5, 29.0], "elements": "O Si O O O O O O O O O O O Si Si Si O O Si Si O O O O Si Si O Si Si O Si O Si O O O O Si O Si Si O O O Si O O O O O Si O O O O O O O Si O Si O Si O O Si Si Si Si O O O O Hf O O O Hf O O O Hf O O Hf O O Hf Hf O O Hf O O O O Hf O O O O Hf Hf O Hf O Hf Hf O Hf O O O Hf O O Hf O O Hf O O O Hf Hf O Hf O O O O Hf Hf O O Hf O O O O O Hf O O Ti O O Ga O O O Ti Ga O O Ti O Ti O O O Ti Ti O O O O", "tags": "10011000111011110011001000001110011011000111110101101001111000011100110012112122211122112221111112212122222121121222112122112111221221122111222111111111111111111111111", "positions_angstrom": [[7.183, 1.516, 12.414], [8.002, 7.991, 6.131], [7.133, 3.147, 7.502], [7.913, 6.551, 9.568], [0.6, 4.397, 9.564], [8.863, 3.274, 5.594], [6.727, 7.056, 5.744], [1.797, 2.548, 8.581], [9.718, 8.154, 12.611], [4.293, 5.032, 12.649], [1.658, 6.166, 10.915], [3.029, 1.208, 6.667], [10.342, 0.046, 11.958], [6.163, 0.599, 13.272], [8.286, 4.365, 13.026], [2.276, 7.57, 11.37], [7.755, 9.486, 5.469], [6.931, 1.698, 5.245], [4.614, 4.512, 11.141], [3.583, 0.228, 11.942], [6.109, 5.636, 7.877], [7.339, 0.576, 7.605], [8.005, 3.853, 11.513], [2.779, 5.827, 8.482], [5.842, 5.8, 6.29], [6.678, 1.872, 8.372], [9.803, 2.257, 8.05], [6.895, 0.259, 6.046], [4.477, 8.945, 9.626], [2.506, 7.443, 12.962], [9.657, 7.028, 13.743], [10.271, 7.116, 8.262], [10.006, 3.238, 6.731], [2.381, 1.034, 11.198], [5.455, 3.138, 11.229], [5.298, 10.439, 6.049], [5.553, 5.611, 10.418], [6.977, 2.628, 11.248], [10.113, 4.796, 7.177], [2.876, 5.554, 6.883], [8.895, 7.682, 8.92], [7.263, 1.926, 9.845], [6.859, 4.671, 13.728], [4.572, 10.088, 10.796], [10.205, 9.059, 11.348], [8.901, 3.092, 13.814], [8.03, 8.326, 7.715], [3.234, 4.181, 10.388], [1.516, 6.285, 6.298], [4.667, 1.028, 12.872], [0.864, 1.309, 11.762], [4.183, 9.732, 8.214], [6.36, 1.121, 14.852], [0.881, 2.665, 6.082], [4.234, 6.1, 6.159], [9.241, 8.783, 10.076], [1.748, 3.095, 16.012], [3.477, 7.887, 10.331], [2.048, 5.117, 9.779], [3.01, 3.944, 6.689], [10.464, 6.344, 6.838], [6.355, 4.455, 5.474], [4.367, 0.51, 7.252], [9.305, 5.605, 13.082], [0.057, 2.099, 10.608], [6.306, 6.46, 9.276], [2.219, 2.569, 7.001], [7.271, 3.165, 5.889], [0.352, 2.819, 9.232], [5.755, 7.995, 9.296], [9.401, 7.14, 5.832], [5.075, 1.674, 8.155], [4.358, 4.168, 15.526], [8.884, 9.804, 23.212], [6.101, 1.354, 17.79], [1.163, -0.05, 15.131], [5.383, 8.341, 21.819], [8.906, 5.891, 19.522], [1.884, 0.564, 21.632], [1.884, 3.089, 21.821], [7.134, 0.598, 23.588], [7.208, 8.545, 18.188], [5.686, 6.973, 17.718], [9.984, 1.966, 15.873], [7.133, 7.222, 22.109], [3.632, 5.849, 23.58], [10.036, 4.874, 16.574], [5.196, 0.232, 16.349], [1.884, 9.806, 23.214], [3.635, 8.656, 23.64], [8.882, 0.558, 21.63], [5.519, 0.486, 19.538], [5.192, 9.564, 18.143], [6.584, 9.022, 16.209], [0.759, 1.006, 17.728], [7.123, 7.134, 19.908], [6.997, 3.084, 18.118], [3.634, 0.598, 23.584], [1.884, 8.339, 21.822], [7.336, 4.698, 19.279], [5.384, 5.815, 21.627], [1.733, 5.412, 19.468], [3.634, 1.974, 22.113], [8.884, 3.084, 21.824], [5.384, 4.558, 23.209], [7.131, 3.408, 23.639], [3.632, 7.225, 22.111], [0.224, 3.134, 17.598], [7.133, 8.656, 23.636], [0.886, 8.432, 18.673], [3.68, 1.455, 19.932], [0.135, 3.405, 23.639], [8.909, 2.356, 18.257], [5.385, 9.807, 23.212], [8.885, 8.335, 21.821], [0.131, 5.846, 23.589], [8.965, 0.665, 19.462], [5.038, 4.077, 18.23], [8.887, 5.808, 21.628], [1.813, 0.697, 19.505], [1.878, 5.813, 21.63], [3.634, 3.408, 23.639], [-0.154, 4.52, 19.232], [2.28, 8.658, 14.526], [0.133, 7.219, 22.114], [0.186, 1.867, 20.059], [5.45, 5.768, 19.283], [8.915, 7.14, 17.887], [0.134, 8.655, 23.64], [7.133, 5.849, 23.58], [2.503, 9.422, 18.935], [1.883, 4.557, 23.212], [7.132, 1.971, 22.114], [0.236, 6.982, 20.045], [7.068, 1.88, 20.0], [0.134, 1.97, 22.113], [5.384, 3.09, 21.818], [7.246, 9.832, 19.729], [7.48, 3.176, 16.191], [0.035, 9.831, 19.768], [5.386, 0.564, 21.632], [8.884, 4.556, 23.213], [0.132, 0.596, 23.584], [3.059, 7.258, 15.938], [-0.182, 6.599, 16.511], [4.051, 9.401, 15.398], [8.795, 0.002, 15.085], [1.142, 1.813, 14.819], [0.484, 7.012, 14.722], [8.767, 10.006, 17.732], [6.62, 9.558, 13.29], [8.247, 2.029, 15.076], [7.656, 9.044, 14.693], [8.555, 7.456, 14.868], [1.195, 8.684, 10.931], [3.46, 3.336, 16.863], [3.557, 6.339, 19.776], [10.177, -0.051, 16.407], [1.237, 6.496, 17.809], [2.175, 3.757, 18.392], [5.453, 6.839, 14.762], [4.733, 7.698, 16.157], [5.184, 5.14, 14.199], [3.774, 1.601, 16.735], [0.356, 8.707, 16.766], [2.8, 9.88, 13.046], [1.021, 2.176, 13.102]]}, "run_times": ["melt and quench of 2 cells with the learned potential PET-MAD, 64 runs (167 atoms): 2,525 to 5,817 s each on 4 vCPUs (AMD EPYC, Intel Xeon).", "r²SCAN relaxation, 128 runs (167 atoms): 104 to 1,191 s each on 16 vCPUs (AMD EPYC, Intel Xeon).", "HSE06 single point, 4 runs (167 atoms): 773 to 1,158 s each on 16 vCPUs (Intel Xeon)."]}